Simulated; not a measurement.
{"formula": "ErNiGa2", "space_group": "Cmcm", "property": "shifts of the vibrations at Γ with pressure", "method": {"name": "harmonic modes at Γ, from force constants by perturbation theory in r²SCAN, in cells with 2% less and more volume, with the shape and atoms relaxed", "program": "Our DFT code, with our own scripts for the modes and their slopes", "known_error": "In our only test on a metal, Sb, the slope was nearly twice the measured one, while in 14 insulators without moments, half of 62 measured slopes, all under 10 cm⁻¹ per GPa, were met within 0.4."}, "notes": ["A Grüneisen parameter is −d ln ν/d ln V, and a slope is that times the frequency over the bulk modulus, both at zero pressure and 0 K.", "In our tests, two codes' Grüneisen parameters differed by up to 0.15 for lines above 170 cm⁻¹, and mostly by up to 0.4 for those from 90 to 150, and none under 90 was compared. For a line near 90 cm⁻¹ that pressure softens fast, they were −5.9 and −4.4.", "In our tests on 20 non-magnetic metals in r²SCAN, 1.5 times the k-points along each axis changed the highest line's Grüneisen parameter by 3% or less in 18, and by 10 and 14% in the other two.", "The k-points can move a metal's low modes far: in our tests a denser mesh raised one by half in one metal, and made a large imaginary one real in another.", "Our tests of these vibrations against measurement had no crystal with a partly filled 4f shell in the core.", "The remaining notes are on the crystal's structure and ground state.", "Er is calculated as trivalent, with its 4f electrons held in the core, so their moment and levels are left out. Its PAW file is pslibrary's, regenerated with an added f projector that was set by agreement with VASP."], "caution": "Some of these results are doubtful; see the notes after them.", "structure": {"cell": {"a": 4.077, "b": 9.922, "c": 6.57}, "sites": [["Er", "4c", 0, 0.0725, 0.25], ["Ni", "4c", 0, 0.7904, 0.25], ["Ga", "8f", 0, 0.3562, 0.054]], "relaxed_in": "r²SCAN", "starting_structure": "a calculated one from the Materials Project"}, "values": {"highest_mode_slope_cm-1_per_GPa": 3.5, "highest_mode_gruneisen_parameter": 1.56, "least_gruneisen_parameter_of_modes_from_50_cm-1": 1.15, "modes": [{"frequency_cm-1": 85, "symmetry": "Ag", "allowed_in": "Raman", "gruneisen_parameter": 1.3, "slope_cm-1_per_GPa": 1.0, "kinetic_energy_and_motion": "Er 75%, Ga 23%"}, {"frequency_cm-1": 90, "symmetry": "B1g", "allowed_in": "Raman", "gruneisen_parameter": 2.2, "slope_cm-1_per_GPa": 1.9, "kinetic_energy_and_motion": "Er 72%, Ga 23%"}, {"frequency_cm-1": 103, "symmetry": "B3g", "allowed_in": "Raman", "gruneisen_parameter": 1.4, "slope_cm-1_per_GPa": 1.4, "kinetic_energy_and_motion": "Er 66%, Ga 28%"}, {"frequency_cm-1": 106, "symmetry": "B1u", "allowed_in": "infrared", "gruneisen_parameter": 1.8, "slope_cm-1_per_GPa": 1.9, "kinetic_energy_and_motion": "Ga 58%, Er 27%, Ni 15%"}, {"frequency_cm-1": 127, "symmetry": "B3g", "allowed_in": "Raman", "gruneisen_parameter": 1.7, "slope_cm-1_per_GPa": 2.1, "kinetic_energy_and_motion": "Ga 77%, Ni 17%"}, {"frequency_cm-1": 135, "symmetry": "B1g", "allowed_in": "Raman", "gruneisen_parameter": 1.6, "slope_cm-1_per_GPa": 2.0, "kinetic_energy_and_motion": "Ni 40%, Ga 35%, Er 25%"}, {"frequency_cm-1": 137, "symmetry": "B3u", "allowed_in": "infrared", "gruneisen_parameter": 2.6, "slope_cm-1_per_GPa": 3.4, "kinetic_energy_and_motion": "Er 53%, Ga 25%, Ni 22%"}, {"frequency_cm-1": 140, "symmetry": "B1u", "allowed_in": "infrared", "gruneisen_parameter": 1.5, "slope_cm-1_per_GPa": 2.0, "kinetic_energy_and_motion": "Ga 63%, Er 26%"}, {"frequency_cm-1": 140, "symmetry": "B2u", "allowed_in": "infrared", "gruneisen_parameter": 1.9, "slope_cm-1_per_GPa": 2.5, "kinetic_energy_and_motion": "Er 52%, Ga 41%"}, {"frequency_cm-1": 151, "symmetry": "Au", "allowed_in": "neither Raman nor infrared", "gruneisen_parameter": 1.7, "slope_cm-1_per_GPa": 2.5, "kinetic_energy_and_motion": "Ga 100%"}, {"frequency_cm-1": 154, "symmetry": "Ag", "allowed_in": "Raman", "gruneisen_parameter": 1.7, "slope_cm-1_per_GPa": 2.5, "kinetic_energy_and_motion": "Ni 48%, Ga 46%"}, {"frequency_cm-1": 165, "symmetry": "B2g", "allowed_in": "Raman", "gruneisen_parameter": 1.3, "slope_cm-1_per_GPa": 2.1, "kinetic_energy_and_motion": "Ga 100%"}, {"frequency_cm-1": 171, "symmetry": "B3g", "allowed_in": "Raman", "gruneisen_parameter": 1.58, "slope_cm-1_per_GPa": 2.6, "kinetic_energy_and_motion": "Ga 74%, Er 26%"}, {"frequency_cm-1": 178, "symmetry": "Ag", "allowed_in": "Raman", "gruneisen_parameter": 2.25, "slope_cm-1_per_GPa": 3.8, "kinetic_energy_and_motion": "Ga 45%, Ni 38%, Er 17%"}, {"frequency_cm-1": 183, "symmetry": "B2u", "allowed_in": "infrared", "gruneisen_parameter": 1.82, "slope_cm-1_per_GPa": 3.2, "kinetic_energy_and_motion": "Ni 76%, Ga 24%"}, {"frequency_cm-1": 211, "symmetry": "B1u", "allowed_in": "infrared", "gruneisen_parameter": 1.27, "slope_cm-1_per_GPa": 2.6, "kinetic_energy_and_motion": "Ni 58%, Ga 40%"}, {"frequency_cm-1": 216, "symmetry": "B3g", "allowed_in": "Raman", "gruneisen_parameter": 1.15, "slope_cm-1_per_GPa": 2.4, "kinetic_energy_and_motion": "Ni 78%, Ga 21%"}, {"frequency_cm-1": 223, "symmetry": "B3u", "allowed_in": "infrared", "gruneisen_parameter": 1.43, "slope_cm-1_per_GPa": 3.1, "kinetic_energy_and_motion": "Ni 62%, Ga 37%"}, {"frequency_cm-1": 224, "symmetry": "B2u", "allowed_in": "infrared", "gruneisen_parameter": 1.45, "slope_cm-1_per_GPa": 3.1, "kinetic_energy_and_motion": "Ga 98%"}, {"frequency_cm-1": 231, "symmetry": "B1g", "allowed_in": "Raman", "gruneisen_parameter": 1.44, "slope_cm-1_per_GPa": 3.2, "kinetic_energy_and_motion": "Ni 55%, Ga 42%"}, {"frequency_cm-1": 232, "symmetry": "Ag", "allowed_in": "Raman", "gruneisen_parameter": 1.56, "slope_cm-1_per_GPa": 3.5, "kinetic_energy_and_motion": "Ga 86%"}], "bulk_modulus_GPa": 104, "percent_change_of_axes_for_1_percent_of_volume": {"a": 0.13, "b": 0.48, "c": 0.39}}, "ground_state": {"method": "r²SCAN", "program": "our DFT code", "energy_above_hull_meV_per_atom": 0, "magnetic_order_without_4f_moments": "none"}, "notes_on_the_results": {"notes": ["If it's really a metal, free electrons largely hide the infrared lines.", "A separate calculation of its harmonic spectrum, by frozen waves, found no imaginary mode at its own wavevectors.", "The remaining notes are on the crystal's structure and ground state.", "Learned potentials relaxed some other structures of this formula and put them higher, and DFT didn't calculate them, so one may still be lower."]}, "run_times": {"this_property": ["Our DFT code, r²SCAN relaxation in a fixed cell, 6 runs (8 atoms, 750 k-points): from 13 s (2 steps) to 37 s (4 steps) on 16 vCPUs (Intel Xeon), summing to 2.7 min.", "Our DFT code, r²SCAN DFPT Γ-point phonons with their ground state, 3 runs (8 atoms, 750 k-points): 9.3 to 14 min each on 16 vCPUs, summing to 35 min.", "Together these used 10 vCPU-hours."]}}